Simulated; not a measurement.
{"formula": "Y6TiBi2", "space_group": "P-62m", "property": "magnetic ground state among collinear orders", "method": {"name": "r²SCAN+rVV10", "program": "dft", "known_error": "On metals with no moment on V to Ni or in an f shell in our tests, it told rightly whether a magnet has a net moment or is an antiferromagnet in 4 of 7, gave moments to 7 of 18 that have no magnetic order, and made weak magnets' moments several times too large. Its competing phases and elements may have used any of our builds. Put on one zero, their energies agreed within 0.13 meV per atom in nine of ten, but about one magnetic run in fifty ended in another state."}, "notes": ["The moments are spins alone, and a site's is that within a sphere whose radius is about 0.4 of its atom's shortest bond.", "A label such as Y1 counts that element's sites, in the structure's order.", "The values with spin–orbit coupling rest on a further run, with no atom moved and the spins started along c. All the others leave it out.", "r²SCAN+rVV10 can give a metal moments that are too large, or that the real one lacks, and can choose the wrong order."], "caution": "Some of these results are doubtful; see the notes after them.", "values": {"magnetic_order": "ferromagnetic", "kind_of_order_is_decided_in_this_method": true, "net_moment_μB_per_formula_unit": 0.49, "magnetisation_T": 0.022, "site_moments_μB": {"Y1": -0.16, "Ti": 1.44}, "spin_polarisation_at_fermi_level_percent": -19, "with_spin_orbit": {"sizes_of_spin_moments_μB": {"Y": {"from": 0.02, "to": 0.17}, "Ti": 1.43}, "net_spin_moment_μB_per_formula_unit": 0.37}, "without_it_on_the_same_k_points": {"sizes_of_spin_moments_μB": {"Y": {"from": 0.02, "to": 0.17}, "Ti": 1.43}, "net_spin_moment_μB_per_formula_unit": 0.39}, "list_of_orders": [{"order": "parallel spins", "energy_meV_per_magnetic_atom": 0}, {"order": "spins opposed in none of the Ti–Ti pairs at 4.32 Å and 1/3 at 8.41 Å", "energy_meV_per_magnetic_atom": 28}, {"order": "spins opposed in none of the Ti–Ti pairs at 4.32 Å and 2/3 at 8.41 Å", "energy_meV_per_magnetic_atom": 63}, {"order": "spins opposed in all of the Ti–Ti pairs at 4.32 Å and 2/3 at 8.41 Å (0.9 μB on Ti)", "energy_meV_per_magnetic_atom": 252}]}, "structure": {"cell": {"a": 8.411, "c": 4.32}, "sites": [["Y", "3f", 0.4009, 0, 0], ["Y", "3g", 0.751, 0, 0.5], ["Ti", "1a", 0, 0, 0], ["Bi", "2d", "1/3", "2/3", 0.5]], "relaxed_in": "r²SCAN+rVV10", "starting_structure": "a calculated one from the Alexandria database"}, "ground_state": {"method": "r²SCAN+rVV10", "program": "dft", "energy_above_hull_meV_per_atom": 42}, "notes_on_the_results": {"notes": ["By their coarse meshes of k-points, the list's energies can be several meV off.", "The polarisation is averaged over about 0.1 eV, and is negative since it favours the minority spin.", "This is the lowest state found from six collinear starts. The list's distances and energies, per Ti, are from rougher runs with fewer k-points, on the structure relaxed from parallel spins. With the two compared states relaxed and with the full k-points, the best other state of short period (spins opposed in none of the pairs at 4.32 Å and 2/3 at 8.41 Å) lies 61 meV per Ti higher. An order that turns over less often, as with two layers up and two down, or unevenly, as with one spin in four, lies closer to parallel spins, at +26 meV per Ti with the full k-points, but isn't counted as the best other state. The list leaves out further states, from +269 up."]}}